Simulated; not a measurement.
{"formula": "NaLaPo2", "space_group": "R-3m", "property": "refractive index and optical absorption", "method": {"name": "r²SCAN with spin–orbit coupling, by independent particles, with the shift that would give HSE06's gap without the coupling, and without excitons, local fields or phonons", "program": "dft", "known_error": "In our tests it missed 15 measured gaps of compounds of Tl, Pb or Bi by 0.4 eV on average, mostly too low, and eight refractive indices were 4% too high."}, "notes": ["Each transition is smeared by 0.1 eV, which limits how well an onset is placed.", "r²SCAN misplaces the f levels of La, so the transitions from or to them are unreliable.", "The remaining notes are on the crystal's structure and ground state.", "Nearly all the compounds of Po from which the hull is built are copies of like elements' compounds, so a missing competing phase is likelier than usual.", "Without spin–orbit coupling, the gap in r²SCAN+rVV10 of a compound of Pb, Bi or Po can be far wider than the real one, as it is in PbTe and Bi₂Te₃.", "With spin–orbit coupling a gap in r²SCAN+rVV10 is usually too narrow, so it needn't be nearer the real one than the gap without."], "structure": {"cell": {"a": 4.707, "c": 22.719}, "sites": [["Na", "3a", 0, 0, 0], ["La", "3b", 0, 0, 0.5], ["Po", "6c", 0, 0, 0.2494]], "relaxed_in": "r²SCAN+rVV10", "starting_structure": "a guess, made by putting other elements into another crystal's structure, with its cell estimated from like compounds, by learned potentials and a fit to DFT's volumes"}, "values": {"refractive_index_at_long_wavelengths": 2.83, "electronic_permittivity": 8.02, "refractive_index_at_589_nm": 4.05, "refractive_index_at_589_nm_by_polarisation": {"across c": 4.27, "along c": 3.56}, "birefringence_at_long_wavelengths": 0.199, "birefringence_at_589_nm": 0.713, "abbe_number": null, "onset_of_direct_absorption_at_1_per_μm_eV": 2.02, "onset_above_band_gap_eV": 0.93, "onset_of_direct_absorption_at_10_per_μm_eV": 2.08, "direct_absorption_at_589_nm_per_μm": 12, "efficiency_of_an_ideal_solar_cell_0.5_μm_thick_by_direct_absorption_percent": 10.0}, "ground_state": {"method": "r²SCAN+rVV10", "program": "dft", "energy_above_hull_meV_per_atom": 0, "magnetic_order": "none"}, "notes_on_the_results": {"notes": ["Every transition is moved up by 0.27 eV, which without the coupling would make the least direct gap 2.61 eV, as in HSE06. The coupling narrows r²SCAN's least direct gap by 0.59 eV, to 1.75 eV, which the shift makes 2.02 eV. It narrows r²SCAN's band gap by 0.64 eV, and the same change turns the 1.72 eV in HSE06 into 1.08 eV.", "Up to 9 eV, the mean ε₂, smoothed by 0.1 eV, has peaks of 8.8 at 2.4 eV and 10 at 5.0 eV.", "Light of 589 nm lies above the direct gap, so the index there is the real part of a complex one, which we haven't tested and which can change fast with the wavelength. The mean index doesn't rise from 656 nm to 486, where it is 3.55 and 3.09, so it has no Abbe number.", "Sunlight (AM1.5G) offers 44.5 mA/cm² above the band gap of 1.08 eV, of which a film 500 nm thick on a mirror, with no reflection at its front, absorbs 14.2 by direct transitions. With only the radiative loss of a perfect absorber with that gap, a film's efficiency would be 10.0%. With so indirect a gap a real film also absorbs with a phonon's help, as silicon does, and could be far more efficient.", "Without the coupling, by the same functional and shift, absorption would reach 1 per μm at 2.61 eV, which is 0.89 eV above its band gap of 1.72 eV; the index at 589 nm would be 3.22; a film's efficiency would be 6.3%.", "HSE06's own gap with the coupling is 0.96 eV, where this spectrum takes 1.08."]}, "run_times": {"this_property": ["r²SCAN single point, 2 runs (4 atoms): 2 s (64 k-points) and 4 s (256 k-points) on 4 vCPUs (AMD EPYC).", "r²SCAN single point with band energies, 4 runs (4 atoms, 64 k-points): from 3 s (bands at 19 k-points) to 4 s (bands at 57 k-points) on 4 vCPUs (AMD EPYC), summing to 15 s.", "HSE06 single point with band energies (4 atoms, 64 k-points, bands at 6 k-points): 17 s on 16 vCPUs (AMD EPYC).", "r²SCAN+SOC single point with band energies (4 atoms, 64 k-points, with a search for the band edges over many further k-points): 27 s on 16 vCPUs (AMD EPYC).", "r²SCAN+SOC single point with independent-particle optics (4 atoms, 196 k-points, 12,544-point k-mesh for the optics, 76 empty bands): 8.8 min on 32 vCPUs (AMD EPYC).", "r²SCAN single point with independent-particle optics (4 atoms, 196 k-points, 12,544-point k-mesh for the optics, 38 empty bands): 85 s on 16 vCPUs (AMD EPYC).", "r²SCAN single point with independent-particle optics (4 atoms, 108 k-points, 38 empty bands, k·p interpolation between the k-points): 2.2 min on 4 vCPUs (AMD EPYC).", "Together these used 5.4 vCPU-hours."]}}